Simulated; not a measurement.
{"formula": "Ba2ZnGa7", "space_group": "P-4m2", "property": "electric field gradients and quadrupole couplings", "method": {"name": "r²SCAN", "program": "dft", "known_error": "In our tests on 74 crystals, 83 quadrupole couplings of various elements lay typically 10% from the measured ones, and within 25% four times in five, though small ones can be far off."}, "notes": ["The gradients are for atoms at rest. Vzz is the tensor's principal value of largest size. A coupling is the size of eQVzz/h, for the isotope's tabulated quadrupole moment Q (Stone, IAEA, INDC(NDS)-0833, 2021). A site's number counts its element's sites in the structure's order."], "caution": "Some of these results are doubtful; see the notes after them.", "values": {"sites": {"Ba": {"Vzz_1e21_V_per_m2": 4.16, "asymmetry": 0.59, "isotope": "137Ba", "quadrupole_coupling_size_MHz": 23.7, "highest_NQR_line_MHz": 12.5}, "Zn": {"Vzz_1e21_V_per_m2": -3.99, "asymmetry": 0.0, "isotope": "67Zn", "quadrupole_coupling_size_MHz": 11.8, "highest_NQR_line_MHz": 3.53}, "Ga1": {"Vzz_1e21_V_per_m2": -5.08, "asymmetry": 0.0, "Vzz_axis": "along c", "isotope": "69Ga", "quadrupole_coupling_size_MHz": 21.0, "highest_NQR_line_MHz": 10.5}, "Ga2": {"Vzz_1e21_V_per_m2": -5.85, "asymmetry": 0.0, "Vzz_axis": "along c", "isotope": "69Ga", "quadrupole_coupling_size_MHz": 24.2, "highest_NQR_line_MHz": 12.1}, "Ga3": {"Vzz_1e21_V_per_m2": -6.15, "asymmetry": 0.0, "Vzz_axis": "along c", "isotope": "69Ga", "quadrupole_coupling_size_MHz": 25.4, "highest_NQR_line_MHz": 12.7}, "Ga4": {"Vzz_1e21_V_per_m2": -0.69, "asymmetry": 0.23, "Vzz_axis": "along c (towards a neighbouring Ga)", "isotope": "69Ga", "quadrupole_coupling_size_MHz": 2.85, "highest_NQR_line_MHz": 1.44}, "Ga5": {"Vzz_1e21_V_per_m2": -1.42, "asymmetry": 0.21, "Vzz_axis": "at right angles to c", "isotope": "69Ga", "quadrupole_coupling_size_MHz": 5.89, "highest_NQR_line_MHz": 2.96}}}, "structure": {"cell": {"a": 4.522, "c": 10.829}, "sites": [["Ba", "2g", 0, 0.5, 0.25], ["Zn", "1a", 0, 0, 0], ["Ga", "1b", 0.5, 0.5, 0], ["Ga", "1c", 0.5, 0.5, 0.5], ["Ga", "1d", 0, 0, 0.5], ["Ga", "2g", 0, 0.5, 0.6296], ["Ga", "2g", 0, 0.5, 0.8727]], "relaxed_in": "r²SCAN", "starting_structure": "a calculated one from the Alexandria database"}, "ground_state": {"method": "r²SCAN", "program": "dft", "energy_above_hull_meV_per_atom": 1, "magnetic_order": "none"}, "notes_on_the_results": {"notes": ["At Ga4, a coarser mesh of k-points changes the gradient by 9%.", "By Löwdin's projections, Ga1's p orbital along the axis of Vzz holds 0.75 electrons, and the two across it 0.71 each on average; Ga2's p orbital along the axis of Vzz holds 0.74 electrons, and the two across it 0.61 each on average; Ga3's p orbital along the axis of Vzz holds 0.74 electrons, and the two across it 0.60 each on average. These counts move charge from anions to cations, so they compare only between sites with like neighbours, and to about 0.03 electron. In our tests an imbalance of under 0.2 electron followed the gradient poorly.", "At Ba and Zn, a coarser mesh of k-points may change the gradient by up to a quarter, or by 0.04 × 10²¹ V/m² where it is small."]}, "run_times": {"this_property": ["r²SCAN single point with electric field gradients (10 atoms, 1,800 k-points): 27 s on 16 vCPUs (AMD EPYC).", "r²SCAN single point with electric field gradients (10 atoms, 784 k-points): 50 s on 4 vCPUs (AMD EPYC).", "r²SCAN single point (10 atoms, 384 k-points): 33 s on 4 vCPUs (AMD EPYC).", "Together these used 13 vCPU-minutes."]}}